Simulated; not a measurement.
{"formula": "Y6Bi3SbSe2", "space_group": "C2/m", "property": "Mössbauer parameters", "of": {"nucleus": "121Sb"}, "method": {"name": "r²SCAN+rVV10", "program": "dft", "known_error": "In our tests its isomer shifts missed 16 measured ones by 0.5 mm/s on average, and its quadrupole couplings missed 83 measured ones of various elements, three of them Sb's, by 10% in the median."}, "notes": ["The parameters are for atoms at rest. Velocities are for the γ ray of 37.13 keV. The coupling is eQVzz, for the ground level's tabulated quadrupole moment Q of −543 mb (Stone, IAEA, INDC(NDS)-0833, 2021).", "The isomer shift is against InSb, from the density at the nucleus by a straight line that is fitted to the measured shifts of 16 sites. In our tests that line put InSb itself at +0.47 mm/s, and not at zero. How well it ranks similar crystals hasn't been tested.", "Spin–orbit coupling is left out, which can move the gradients at and beside Bi and Sb. In our tests it moved some heavy elements' by next to nothing, and Bi's in Bi₂Se₃ by over half."], "structure": {"cell": {"a": 7.47, "b": 12.929, "c": 7.469, "beta": 109.49}, "sites": [["Y", "4i", 0.2397, 0, 0.7359], ["Y", "8j", 0.2492, 0.3307, 0.74], ["Bi", "2a", 0, 0, 0], ["Bi", "4g", 0, 0.3359, 0], ["Sb", "2d", 0, 0.5, 0.5], ["Se", "4h", 0, 0.1669, 0.5]], "relaxed_in": "r²SCAN+rVV10", "starting_structure": "a calculated one from the Alexandria database"}, "values": {"sites": {"Sb": {"isomer_shift_mm_per_s": 1.66, "quadrupole_coupling_mm_per_s": 1.37, "Vzz_1e21_V_per_m2": -3.12, "asymmetry": 0.15, "Vzz_axis": "at 55° to its shortest bond (to Y)"}}}, "ground_state": {"method": "r²SCAN+rVV10", "program": "dft", "energy_above_hull_meV_per_atom": 15, "magnetic_order": "none"}, "notes_on_the_results": {"notes": ["By Löwdin's projections, Sb's valence shell holds 1.50 s and 4.02 p electrons, of which the p orbital along the axis of Vzz holds 1.34 electrons, and the two across it 1.34 each on average. These counts move charge from anions to cations, so they compare only between sites with like neighbours, and to about 0.03 electron. In our tests an imbalance of under 0.2 electron followed the gradient poorly. In a few test crystals an s electron was worth about −19 mm/s of shift, and a p electron +1."]}, "run_times": {"this_property": ["r²SCAN+rVV10 single point with electric field gradients, 2 runs (12 atoms): 18 s (256 k-points) and 29 s (576 k-points) on 16 vCPUs (AMD EPYC).", "r²SCAN+rVV10 single point (12 atoms, 256 k-points): 25 s on 16 vCPUs (AMD EPYC).", "Together these used 19 vCPU-minutes."]}}